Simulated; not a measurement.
{"formula": "Zr3Ag2Zn4", "space_group": "P-3m1", "property": "orbital make-up of the electronic states", "method": {"name": "r²SCAN, with Löwdin's projections of the states", "program": "our DFT code", "known_error": "In our tests on 61 crystals, our DFT code and VASP agreed within 0.05 eV on a centre and 1 point on a share nine times in ten, but another choice of orbitals often changes a share by 10 to 60% of itself, and typically moves a centre by 0.1 eV, or by 0.3 for an early metal's d and 0.7 for a metal's p."}, "notes": ["Our DFT code projects the states on free atoms' orbitals, made orthogonal by Löwdin's method, and our own script averages over energy, so counts and shares are approximate.", "A shell's centre is the mean energy of the middle 80% of its filled states, over all its element's atoms, and its marks are the means around their 10% and 90% points. Its count includes its share of the bonds, so a formally empty shell has one too.", "In our tests against measurement (in arXiv:1505.05245 and arXiv:2007.11150), r²SCAN put the d states of Zn and Cd 1.6 to 3.2 eV too high.", "Energies are from the Fermi level, and states are counted down to −12 eV, or −17 for Zr 4d and Zn 3d. A shell may have gaps between its marks, so its centre is a mean and needn't be a level. Weight in a distant band can pull a mark far out, and the centre too.", "Densities of states are of both spins, and are converged to about 5%, except beside narrow peaks and in dips. Those at the Fermi level are averaged over about 0.1 eV, so beside a steep edge they take in its tail.", "The rest of the states lies in shells that aren't named, such as most elements' outer s, or in no orbital, as between the atoms. Most metals' empty p shells aren't projected on, so their neighbours' counts and shares take in part of that weight."], "values": {"filled_shells": {"Zr 4d": {"electrons_per_atom": 3.6, "centre_eV": -2.03, "lower_mark_eV": -5.7, "upper_mark_eV": -0.5}, "Ag 4d": {"electrons_per_atom": 9.8, "centre_eV": -5.49, "lower_mark_eV": -6.5, "upper_mark_eV": -4.5}, "Zn 3d": {"electrons_per_atom": 9.9, "centre_eV": -7.73, "lower_mark_eV": -8.0, "upper_mark_eV": -7.4}}, "states_at_the_fermi_level_per_eV_per_atom": 0.32, "mean_states_per_eV_per_atom_in_ranges_from_the_fermi_level": {"−1.5 to 0 eV": 0.51, "−0.3 to 0 eV": 0.27, "0 to 0.3 eV": 0.5, "0 to 1.5 eV": 0.7}, "shares_at_the_fermi_level_percent": {"Zr 4d": 72, "Ag 4d": 3, "Zn 3d": 1, "the rest": 24}, "states_at_the_fermi_level_per_eV_per_atom_of_its_element": {"Zr 4d": 0.7, "Ag 4d": 0.037, "Zn 3d": 0.009}}, "structure": {"cell": {"a": 4.618, "c": 8.533}, "sites": [["Zr", "1a", 0, 0, 0], ["Zr", "2d", "1/3", "2/3", 0.2319], ["Ag", "2d", "1/3", "2/3", 0.5748], ["Zn", "2c", 0, 0, 0.3505], ["Zn", "2d", "1/3", "2/3", 0.891]], "relaxed_in": "r²SCAN", "starting_structure": "a calculated one from the Alexandria database"}, "ground_state": {"method": "r²SCAN", "program": "our DFT code", "energy_above_hull_meV_per_atom": 100, "magnetic_order": "none"}, "notes_on_the_results": {"notes": ["Within 1.5 eV of the Fermi level the density of states, per eV and atom and averaged over about 0.1 eV, is highest (1.06) at +0.45 eV. It stays above half of that from +0.18 to +0.68 eV. Within 1.5 eV of the Fermi level it is lowest (0.26) at −0.15 eV."]}, "run_times": {"this_property": ["Our DFT code, r²SCAN single point with density of states (9 atoms, 324 k-points, 2,312-point k-mesh for the density of states): 20 s on 16 vCPUs (AMD EPYC)."]}}